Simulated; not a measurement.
{"formula": "YbNi4As2", "space_group": "P4_2/mnm", "property": "relaxed structure and formation energy", "method": {"name": "r²SCAN", "program": "dft", "known_error": "On compounds other than oxides and halides in our tests, it missed measured formation enthalpies by 0.06 eV per atom and volumes by 1.6% on average. Its competing phases and elements may have used any of our builds. Put on one zero, their energies agreed within 0.13 meV per atom in nine of ten, but about one magnetic run in fifty ended in another state."}, "notes": ["A learned potential took the relaxation's first steps, and DFT finished it. No distortion of lower symmetry was looked for, except any that an order of spins or orbitals brings, so the crystal may be unstable against one.", "The values with spin–orbit coupling rest on a further run, with no atom moved. All the others leave it out.", "The hull is built from a list of measured and predicted phases of these elements, in the same method. Most of those were relaxed by a learned potential and then loosely by DFT, which in a few left the potential's cell as it was.", "In our tests the cohesive energies of 22 transition metals missed by 0.4 eV per atom on average, and a compound carries its elements' errors in proportion.", "The states at the Fermi level are averaged over about 0.1 eV.", "The formation energy is relative to fcc Yb, ferromagnetic fcc Ni and black As (not its usual form).", "Our list of phases has no other structure of this formula, so none was compared.", "r²SCAN binds trivalent Yb too weakly, by about 0.6 eV for each Yb atom beyond its usual error, and divalent YbCl₂ by 0.4, in our tests against measurement. It also puts Yb's filled 4f levels too high, which narrows the gap of a compound of divalent Yb or closes it."], "caution": "Some of these results are doubtful; see the notes after them.", "structure": {"cell": {"a": 7.212, "c": 3.699}, "sites": [["Yb", "2a", 0, 0, 0], ["Ni", "8i", 0.1549, 0.5859, 0], ["As", "4f", 0.2806, 0.2806, 0]], "relaxed_in": "r²SCAN", "before_relaxation": {"source": "a calculated one from the Materials Project", "space_group": "P4_2/mnm", "cell": {"a": 7.209, "c": 3.74}, "sites": [["Yb", "2a", 0, 0, 0], ["Ni", "8i", 0.1541, 0.5894, 0], ["As", "4f", 0.2826, 0.2826, 0]]}}, "values": {"formation_energy_eV_per_atom": -0.602, "energy_above_hull_meV_per_atom": 1, "cohesive_energy_eV_per_atom": 4.37, "band_gap_eV": 0.0, "states_at_fermi_level_per_eV_per_atom": 0.89, "unenhanced_sommerfeld_coefficient_mJ_per_K2_per_mol_of_atoms": 2.1, "density_g_per_cm3": 9.63, "volume_Å3_per_atom": 13.74, "magnetic_order": "none", "formation_energy_with_spin_orbit_eV_per_atom": -0.611, "band_gap_with_spin_orbit_eV": 0.0, "states_at_fermi_level_with_spin_orbit_per_eV_per_atom": 1.15, "dimensions_of_bonding": 3, "is_polar": false, "nearest_neighbours_Å": {"Ni–As": 2.37, "Yb–As": 2.86}, "neighbours": {"Yb": "6 As (2 at 2.86 and 4 at 2.90 Å) and 12 Ni (8 at 3.16 and 4 at 3.19 Å) [YbAs₆ octahedron, angles 79 to 101°]", "Ni": "3 As (2 at 2.37 and 1 at 2.38 Å), 6 Ni (1 at 2.55, 4 at 2.59 and 1 at 2.64 Å) and 3 Yb (2 at 3.16 and 1 at 3.19 Å)", "As": "6 Ni (4 at 2.37 and 2 at 2.38 Å) and 3 Yb (1 at 2.86 and 2 at 2.90 Å)"}, "shortest_distances_of_other_pairs_Å": {"Yb–Yb": 3.7}, "lowest_mixture_of_other_formulas": [{"formula": "YbNi3As2", "space_group": "C2/m", "share_of_atoms": 0.857, "formation_energy_eV_per_atom": -0.704, "structure_is_by_analogy": true}, {"formula": "Ni", "share_of_atoms": 0.143}], "energy_above_that_mixture_meV_per_atom": 1}, "measured": ["The measured Sommerfeld coefficient is 96 mJ/K² per mole of formula units, below 6 K, from the heat capacity, on a single crystal (Kliemt, thesis, 2018).", "Measured: Sommerfeld coefficient 13.7 mJ/(K² mol of atoms) (below 6 K, from the heat capacity, on a single crystal)."], "notes_on_the_results": {"notes": ["Through its 6 As, Yb shares edges with 2 Yb and 12 Ni, and corners with 8 Yb (Yb–As–Yb 140°) and 12 Ni. Through its 3 As, Ni shares edges with 3 Yb and 1 Ni, and corners with 3 Yb and 13 Ni (Ni–As–Ni 66 to 147°).", "The relaxed crystal is itself among the listed phases, one from the Materials Project, and the Materials Project or the COD lists a sample in its space group.", "No lower state came from starting with parallel or opposed spins. The first, coarse run had moments, which died in the relaxation.", "Spin–orbit coupling's change in the states at the Fermi level is so large that it may come from a sharp peak in the density of states, and is then unreliable."]}, "run_times": {"relaxation_and_ground_state": ["r²SCAN single point, 12 runs (14 atoms): from 14 s (160 k-points, light settings) to 53 s (160 k-points, spin-polarised, light settings) on 4 vCPUs (AMD EPYC), summing to 6.0 min.", "r²SCAN single point (28 atoms, 96 k-points, spin-polarised, light settings): 33 s on 16 vCPUs (AMD EPYC).", "r²SCAN relaxation, 2 runs (14 atoms, 192 k-points, spin-polarised, 5 steps): 15 to 20 s each on 16 vCPUs (AMD EPYC).", "r²SCAN single point with band energies (14 atoms, 224 k-points, bands at 138 k-points): 23 s on 16 vCPUs (AMD EPYC).", "r²SCAN single point with density of states (14 atoms, 108 k-points, 864-point k-mesh for the density of states): 12 s on 16 vCPUs (AMD EPYC).", "r²SCAN+SOC single point with density of states (14 atoms, 108 k-points, 864-point k-mesh for the density of states): 35 s on 16 vCPUs (AMD EPYC).", "Together these used 61 vCPU-minutes."]}}